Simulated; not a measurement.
{"material": "amorphous Sn₅₄Al₂₄Zn₂₂ oxide", "family": "amorphous oxide semiconductors", "design": {"base": "Sn", "second": "Al", "second_percent": 24, "third": "Zn", "third_percent": 22, "fourth": null, "fourth_percent": 0}, "nominal_atomic_percent": {"Al": 9.02, "O": 62.41, "Sn": 20.3, "Zn": 8.27}, "method": "One cell of this glass, which learned potentials quenched from the melt and DFT then relaxed. One cell's values scatter about the glass's. Springs kept the hot anions from pairing. So fast a quench leaves more disorder than a real glass has, and the composition may really crystallise or unmix. VASP then calculated the cells in r²SCAN+rVV10 at one k-point, without spin. A cell counts as relaxed if no force is over 0.15 eV/Å. A learned potential proposes how the ions follow a strain or a field, and directions in which it slides are pinned. That can leave one cell's modulus a fifth too high. The moduli are Voigt's averages, an upper bound. Neighbours are counted within 1.32 times the cation's usual distance to its three nearest anions, and their means are over the cations. The mean bond length averages each kind of bond's median. The formation energy is from the elements' crystals and molecules, whose runs had their own cutoff and k-meshes, with no correction. The electrons' responses are plain r²SCAN's. The spectrum is of independent electrons on a finer mesh, with the empty bands raised by HSE06's shift. Tauc's line is fitted where α is 30,000 to 200,000 per cm, and no gap is given where it ends well below the cells' lowest transitions. The index is at 633 nm, from ε∞ in a finite field, with that spectrum's dispersion.", "check_against_measurements": {"summary": "Against measurements on dense films and bulk glasses of oxides and oxynitrides, this method's mean error, and its root-mean-square error in a change, were: density 1% low and 5% (45 cases); Young's modulus 18% low and 21% (29 cases); index 1% high and 3% (34 cases); dielectric constant κ 3% low and 37% (76 cases); Tauc gap 13% low and 23% (31 cases, and 1 with no value). Over amorphous materials of all sorts, they were 1% high and 2% for 50 bond lengths, and 1% high and 13% for 53 coordination numbers. No formation energy or thermal conductivity was compared.", "properties": {"density": {"bar": "met", "least_change_taken_as_resolved": "12%"}, "Young's modulus": {"bar": "missed, with an error in a change of 21% (23% among films), against a bar of 11% and 64% for predicting no change", "least_change_taken_as_resolved": "26%"}, "refractive index": {"bar": "missed, with an error in a change of 4.1% among films, against a bar of 3.5% and 19% for predicting no change", "least_change_taken_as_resolved": "7%"}, "dielectric constant κ": {"bar": "missed, with an error in a change of 37% (45% among films), against a bar of 15% and 90% for predicting no change", "least_change_taken_as_resolved": "57%"}, "mean bond length": {"bar": "missed, with an error in a change of 2.7% among films, against a bar of 2% and 22% for predicting no change", "least_change_taken_as_resolved": "4%"}, "mean coordination number": {"bar": "missed, with an error in a change of 13% (15% among films), against a bar of 10% and 69% for predicting no change", "least_change_taken_as_resolved": "17%"}}}, "atoms_in_the_cell": {"Al": 10, "O": 63, "Sn": 20, "Zn": 8}, "density_g_per_cm3": 5.562, "youngs_modulus_gpa": 120.617, "mean_coordination": 5.184, "mean_bond_length_angstrom": 1.991, "formation_energy_ev_per_atom": -2.06, "bulk_modulus_gpa": 110.426, "shear_modulus_gpa": 45.759, "failures": [], "structure_from_the_learned_potential": {"cubic_cell_side_angstrom": 10.799, "positions_angstrom": {"Al": [[1.673, 7.006, 8.794], [3.079, 9.74, 9.663], [7.321, 2.792, 4.654], [3.821, 2.014, 8.4], [8.913, 6.545, 3.405], [3.49, 4.799, 7.21], [6.784, 0.477, 2.742], [10.125, 6.733, 0.716], [2.617, 3.135, 1.888], [2.974, 4.322, 10.256]], "O": [[9.045, 0.611, 6.857], [7.39, 7.402, 6.357], [0.234, 8.032, 8.571], [4.113, 2.861, 3.094], [7.84, 10.668, 4.049], [1.601, 5.399, 9.523], [10.593, 6.805, 3.752], [0.576, 4.629, 5.099], [5.971, 3.971, 4.804], [3.087, 8.902, 2.283], [5.706, 8.983, 3.674], [7.834, 4.805, 7.107], [10.022, 0.395, 10.691], [1.492, 10.127, 10.321], [2.84, 5.127, 2.002], [8.209, 8.152, 3.328], [2.361, 6.814, 4.28], [6.383, 9.851, 6.842], [9.156, 9.025, 5.761], [7.836, 10.778, 1.381], [7.048, 0.111, 9.366], [10.541, 10.503, 3.329], [5.18, 0.274, 1.987], [4.774, 9.68, 10.361], [0.772, 1.269, 5.912], [2.242, 1.332, 1.592], [3.191, 0.81, 4.428], [3.356, 0.931, 9.681], [6.493, 2.181, 0.26], [6.675, 7.968, 0.348], [6.972, 2.223, 3.001], [6.282, 1.633, 5.612], [0.631, 2.123, 9.023], [6.939, 5.068, 9.973], [3.089, 9.52, 7.88], [8.935, 2.906, 5.238], [3.581, 1.335, 6.832], [1.303, 3.388, 3.059], [8.083, 2.343, 8.579], [10.344, 6.516, 6.51], [3.625, 9.057, 5.463], [5.578, 2.203, 8.24], [6.546, 4.89, 1.763], [8.191, 5.496, 4.588], [9.049, 5.899, 1.818], [1.545, 3.391, 0.235], [9.81, 8.466, 0.776], [3.29, 3.675, 8.608], [2.633, 7.937, 10.009], [5.269, 4.942, 7.362], [3.134, 3.808, 5.786], [5.46, 7.586, 8.489], [0.933, 6.612, 1.391], [9.363, 3.087, 0.09], [2.825, 6.508, 7.437], [4.698, 7.11, 1.914], [8.479, 8.65, 8.974], [4.935, 6.864, 5.42], [0.894, 9.457, 5.804], [4.024, 5.782, 10.48], [9.781, 5.697, 10.14], [10.382, 3.91, 7.663], [4.013, 3.218, 0.554]], "Sn": [[4.379, 2.411, 5.094], [0.022, 4.053, 9.635], [2.83, 7.002, 1.003], [4.002, 7.875, 3.839], [7.063, 0.869, 7.398], [8.302, 1.387, 10.521], [4.209, 7.997, 7.058], [5.604, 3.178, 1.813], [6.541, 8.962, 9.371], [5.816, 6.179, 0.42], [7.194, 9.012, 5.069], [2.482, 10.637, 6.095], [9.176, 9.582, 2.272], [6.499, 5.647, 5.813], [6.684, 3.879, 8.458], [10.121, 10.72, 5.262], [1.211, 1.238, 10.7], [1.234, 5.419, 3.278], [9.606, 4.676, 5.98], [9.271, 7.84, 7.413]], "Zn": [[3.179, 0.056, 2.637], [10.498, 9.362, 9.951], [5.018, 0.859, 0.002], [10.239, 1.986, 7.49], [0.766, 7.598, 5.236], [1.307, 2.866, 4.932], [8.34, 4.617, 0.582], [5.318, 9.079, 1.509]]}}, "structure_relaxed_by_dft": {"cubic_cell_side_angstrom": 10.762, "positions_angstrom": {"Al": [[1.728, 6.979, 8.751], [3.032, 9.741, 9.576], [7.289, 2.613, 4.656], [3.785, 1.994, 8.393], [8.938, 6.614, 3.38], [3.46, 4.776, 7.155], [6.541, 0.173, 2.977], [10.097, 6.655, 0.686], [2.614, 3.136, 1.859], [2.974, 4.325, 10.206]], "O": [[9.009, 0.594, 6.895], [7.403, 7.339, 6.406], [0.305, 7.98, 8.485], [4.042, 2.861, 3.093], [7.863, 10.75, 4.316], [1.603, 5.373, 9.451], [10.628, 6.847, 3.694], [0.592, 4.574, 5.039], [6.01, 3.91, 4.714], [2.857, 8.809, 2.317], [5.769, 9.327, 3.754], [7.819, 4.727, 7.039], [9.888, 0.315, 0.325], [1.394, 10.107, 10.193], [2.963, 5.213, 2.095], [8.235, 8.228, 3.323], [2.446, 6.821, 4.342], [6.376, 9.78, 7.015], [9.18, 8.967, 5.807], [7.543, 10.521, 1.519], [7.17, 0.09, 9.398], [10.481, 10.55, 3.277], [5.011, 0.192, 1.916], [4.798, 9.693, 10.134], [0.707, 1.285, 5.856], [2.175, 1.333, 1.635], [3.141, 0.831, 4.398], [3.264, 0.933, 9.67], [6.468, 2.175, 0.318], [6.723, 7.91, 0.155], [6.755, 1.98, 3.087], [6.213, 1.645, 5.749], [0.409, 2.015, 9.118], [6.895, 5.028, 9.946], [3.035, 9.482, 7.802], [8.922, 2.85, 5.153], [3.531, 1.348, 6.817], [1.255, 3.438, 2.944], [8.065, 2.386, 8.622], [10.368, 6.439, 6.445], [3.648, 9.092, 5.401], [5.545, 2.161, 8.341], [6.494, 4.867, 1.79], [8.226, 5.545, 4.559], [8.982, 5.916, 1.806], [1.56, 3.391, 0.203], [9.838, 8.38, 0.733], [3.288, 3.667, 8.562], [2.635, 7.945, 9.982], [5.251, 4.897, 7.247], [3.113, 3.824, 5.72], [5.412, 7.489, 8.402], [0.945, 6.451, 1.317], [9.341, 3.068, 0.191], [2.854, 6.488, 7.378], [4.805, 7.312, 1.877], [8.537, 8.64, 8.914], [5.102, 6.986, 5.26], [0.866, 9.474, 5.708], [3.999, 5.79, 10.486], [9.711, 5.659, 10.056], [10.406, 3.872, 7.617], [4.006, 3.219, 0.563]], "Sn": [[4.343, 2.417, 5.078], [0.008, 4.027, 9.604], [2.822, 7.039, 1.031], [4.039, 7.959, 3.765], [7.075, 0.887, 7.472], [8.252, 1.397, 10.574], [4.204, 7.988, 6.97], [5.582, 3.128, 1.877], [6.552, 8.925, 9.126], [5.808, 6.171, 0.421], [7.25, 8.957, 5.137], [2.429, 10.626, 6.052], [9.219, 9.643, 2.097], [6.518, 5.599, 5.722], [6.647, 3.872, 8.412], [9.968, 10.723, 5.192], [1.122, 1.208, 10.76], [1.307, 5.447, 3.304], [9.598, 4.62, 5.926], [9.313, 7.729, 7.395]], "Zn": [[3.111, 0.009, 2.608], [10.422, 9.268, 9.858], [4.962, 0.889, 10.761], [10.238, 1.962, 7.429], [0.81, 7.621, 5.206], [1.226, 2.782, 4.758], [8.273, 4.576, 0.638], [5.543, 9.142, 1.227]]}}, "run_times": ["melt and quench on the learned potential PET-MAD-S 1.6 (with VASP's single points, to correct its pressure), 6 runs (96 to 101 atoms): 2,235 to 5,831 s each on 16 vCPUs (AMD EPYC, Intel Xeon).", "r²SCAN+rVV10 relaxation in VASP, 6 runs (96 to 101 atoms): 445 to 3,264 s each on 16 vCPUs (AMD EPYC, Intel Xeon).", "r²SCAN response to a field in VASP, 4 runs (96 to 101 atoms): 1,523 to 2,821 s each on 16 vCPUs (AMD EPYC).", "r²SCAN+rVV10 force constants in VASP, 4 runs (96 to 101 atoms): 1,140 to 2,075 s each on 16 vCPUs (AMD EPYC).", "r²SCAN+rVV10 elastic constants in VASP, 6 runs (96 to 101 atoms): 1,883 to 3,236 s each on 16 vCPUs (AMD EPYC, Intel Xeon).", "HSE06 levels in VASP, 4 runs (96 to 101 atoms): 248 to 324 s each on 16 vCPUs (AMD EPYC, Intel Xeon).", "r²SCAN optical spectrum in VASP, 4 runs (96 to 101 atoms): 1,340 to 1,977 s each on 16 vCPUs (AMD EPYC, Intel Xeon)."]}